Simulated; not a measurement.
{"film": "amorphous In–Ga–Zn oxide (In:Ga:Zn = 3:2:1)", "defect": "an oxygen vacancy", "method": "Plane-wave PAW DFT in VASP 6.6.1, with the potentials In_d, Ga_d_GW, Zn, O and H, at 450 eV, in a periodic amorphous cell of about 72 metal atoms, made self-consistent at the one k-point (¼, ¼, ¼). Each run begins with a rough one in PBEsol, which in a charged cell gives a BRMIX warning, as it starts from neutral atoms. Every run is a single point at a structure that r²SCAN relaxed in our DFT code, in a cell that a learned potential had quenched. A defect's structure is a minimum from a search about one site. It needn't be the lowest there, nor its charge the stable one. The cell has one defect for about 100 O, and a uniform background cancels any charge. Its O are matched to the perfect film's by the least movement, which also names any vacant site, and a distance from the defect is from the nearest of that site and its H. r²SCAN and LAK are meta-GGAs, and HSE06 is a screened hybrid. A shift is a core electron's binding energy, as XPS sees it, less its element's mean in the perfect cell. An initial-state shift has no hole, and is that of the depth of r²SCAN's 1s level, for the metals too. A shift with the hole comes from the cost in total energy of taking an electron from one atom's O 1s, In 3d, Ga 2p or Zn 2p shell and out of the cell, while the valence electrons relax, without spin, and the atoms and the other core electrons are held. That cost less the 1s level's depth is set against its mean over eight O, or two atoms of that metal, drawn at random from the perfect cell, and the difference is added to the initial-state shift. A defect's cell is aligned with the perfect one on the levels of the half of the atoms that lie furthest from the defect. The atoms described are any hydroxyl's O, the nearest metal to any H on metal and, where electrons are trapped, the nearby metal or pair of metals whose spheres gain most s electrons in r²SCAN. Beside an H, those must also match the metals that hold the electrons in our DFT code. If that leaves no O or no metal, the most changed one is added, which is that within 4 Å whose 1s level the defect moves most, up or down. In, Ga and Zn count as bonded to O within 2.65, 2.35 and 2.5 Å, and to H within 2.45, 2.2 and 2.25, and H to O within 1.3.", "film's_making": "The film is modelled by 8 cubic, periodic and stoichiometric cells of 174 atoms, with no surface and no hydrogen of their own. A learned potential cooled each from a melt, at 10 K/ps from 1,900 to 700 K, at no pressure. r²SCAN relaxed the cells to zero pressure, though a cube keeps a shear stress of about 1 GPa, and aged them: it put a vacancy (neutral, and +2) or a proton at each O, or a hydride beside each metal atom, relaxed, undid that and relaxed again, and kept any form that was over 0.04 eV lower with no O–O or metal–metal bond. A wider search can still find lower ones. A sputtered or ALD film isn't made so, and its structure may differ.", "known_errors": "An initial-state shift can have the wrong sign beside a defect: in our first 450 or so defects, r²SCAN's hole added 0.4 to 1.0 eV at a hydroxyl, and took 0.3 to 1.0 eV from a metal with trapped electrons, 0.2 ± 0.1 from a hydride's metal and 0.1 ± 0.2 from an O beside a vacancy. Beside a charged defect that was alone, with no free carriers, the shifts would be roughly 0.2 eV higher for each positive charge and lower for each negative one, which can be 100% of them, and that isn't added. The few drawn atoms leave the zero of the shifts with a hole unsure by about 0.04 eV, or 8% of a shift of 0.5 eV. In five defects' cells, a cutoff of 600 eV or four k-points moved r²SCAN's shifts by at most 0.01 eV, or 2% of their mean size. Between gases, such shifts were within about 5% of those of PySCF with all electrons, though each metal had only two or three gases. No larger cell was tried, and no second code has repeated a film.", "lab_check": "Against hydroxyls' measured O 1s shifts in eight crystalline hydroxides and oxyhydroxides, r²SCAN's were 14% (0.16 eV) off on average, mostly too small, which passes our bar of 25%. LAK's and HSE06's were 12% off. In amorphous InGaZnO₄, ZnGa₂O₄ and ZnAl₂O₄, seven separations of O 1s from a metal's line, less the same in that metal's own oxide, were 92% (0.23 eV) off in r²SCAN, which misses that bar, though the sources themselves scatter by 0.1 to 0.3 eV. The shifts of metal–metal bonds in GaSe and InSe had the right sign and were 33% too small, but are too few for a test. No shift at a vacancy or a hydride was checked.", "series": "XPS shifts: oxygen vacancies in amorphous In–Ga–Zn oxide (In:Ga:Zn = 3:2:1)", "cell": {"name": "cell 4, site 166", "atoms_with_no_defect": "In36 Ga24 Zn12 O102", "side_Å": 13.03, "film's_density_g/cm³": 6.15}, "charge": "0", "metals_about_the_vacant_site_in_the_perfect_film": "In3Ga", "atoms_within_4_Å_of_the_defect_or_described_below,_by_their_numbers_in_this_cell,_xyz_in_Å": "the vacant site: 0.00 0.00 0.00; Ga 39: 0.18 1.58 0.00; In 13: 1.50 -1.10 -0.68; O 73: -0.58 -2.31 -0.39; In 33: -1.76 -1.46 1.16; O 167: -2.56 -0.23 -0.29; In 16: -1.57 -0.61 -2.03; O 107: 0.47 2.06 1.80; O 110: 0.51 -1.02 -2.68; O 102: 2.27 -1.53 1.26; O 134: -1.35 2.74 -0.19; O 153: -0.76 1.34 -2.66; O 101: 1.12 2.88 -1.04; O 149: -0.42 -2.22 2.77; In 4: -0.91 1.37 3.24; O 89: -2.15 -0.38 2.93; O 142: 3.37 -0.48 -1.65; In 30: 1.66 -1.44 3.25; Ga 54: 0.59 0.45 -3.90", "atoms": [{"line": "O 1s of atom 167", "is": "the most changed O within 4 Å", "neighbours_(and_how_many_O_each_metal_has)": "In at 2.04 Å (6 O), In at 2.07 Å (5 O), In at 2.12 Å (6 O)", "from_the_defect_Å": 2.58, "in_the_perfect_film": "In at 2.03 Å (7 O), In at 2.07 Å (6 O), In at 2.07 Å (6 O)", "moved_from_there_Å": 0.18, "initial-state_shift_in_r²SCAN_eV": -0.05, "of_which_the_change_from_the_perfect_film_eV": 0.4, "shift_with_the_hole_eV": {"r²SCAN": -0.24, "LAK": -0.26, "HSE06": -0.22}}, {"line": "Ga 2p of atom 39", "is": "a metal with a share of the trapped electrons", "neighbours": "O at 1.88, 1.91 and 1.93 Å; nearest metal In at 2.96 Å", "from_the_defect_Å": 1.59, "in_the_perfect_film": "O at 1.82, 1.83, 1.85 and 1.86 Å; nearest metal In at 2.90 Å", "moved_from_there_Å": 0.3, "s_electrons_gained_in_r²SCAN": 0.09, "initial-state_shift_in_r²SCAN_eV": -0.09, "of_which_the_change_from_the_perfect_film_eV": 0.18, "shift_with_the_hole_eV": {"r²SCAN": -0.77, "LAK": -0.8, "HSE06": -0.8}}, {"line": "In 3d of atom 13", "is": "a metal with a share of the trapped electrons", "neighbours": "O at 2.13, 2.20, 2.23, 2.23 and 2.42 Å; nearest metal Ga at 3.07 Å", "from_the_defect_Å": 1.98, "in_the_perfect_film": "O at 2.10, 2.14, 2.15, 2.21, 2.22 and 2.34 Å; nearest metal In at 3.25 Å", "moved_from_there_Å": 0.28, "s_electrons_gained_in_r²SCAN": 0.06, "initial-state_shift_in_r²SCAN_eV": 0.27, "of_which_the_change_from_the_perfect_film_eV": 0.3, "shift_with_the_hole_eV": {"r²SCAN": -0.2, "LAK": -0.23, "HSE06": -0.24}}], "other_atoms_within_4_Å": {"columns": "the atom (and its neighbours), its distance from the defect in Å, its initial-state shift in r²SCAN, and the change in that from the perfect film, in eV", "rows": ["O 73 (In3Ga) 2.41 0.61 0.30", "In 33 (5 O, was 6 O) 2.56 0.27 0.27", "In 16 (6 O, was 7 O) 2.64 0.43 0.13", "O 107 (InGa2) 2.77 0.05 -0.12", "O 110 (In3Ga) 2.91 0.56 0.03", "O 102 (In2Ga) 3.01 0.23 0.03", "O 134 (In2Ga) 3.06 -0.65 -0.25", "O 153 (In3Ga) 3.08 -0.12 -0.01", "O 101 (In2GaZn) 3.26 -0.10 -0.23", "O 149 (In3Ga) 3.57 0.57 0.03", "In 4 (6 O) 3.64 0.07 0.01", "O 89 (In2Ga2) 3.66 0.21 0.09", "O 142 (In3) 3.79 -0.10 -0.02", "In 30 (5 O) 3.93 0.84 0.01", "Ga 54 (5 O) 3.97 -0.16 -0.02"]}, "initial-state_shifts_in_r²SCAN_of_the_cell's_101_O": {"mean_change_from_the_perfect_film_of_the_11_within_4_Å_eV": 0.02, "greatest_eV": {"here": 0.88, "at_the_same_sites_in_the_perfect_film": 0.91}, "number_over_+0.8_eV": {"here": 1, "at_the_same_sites_in_the_perfect_film": 1}}, "mean_seconds_for_one_hole_on_16_vCPUs,_with_the_last_two_starting_from_r²SCAN's_orbitals": {"the start in PBEsol": 259, "r²SCAN": 389, "LAK": 495, "HSE06": 3067}, "run_times": ["r²SCAN ground state, with core levels and field gradients, in VASP, 2 runs (173 to 174 atoms): 511 to 548 s each on 16 vCPUs (AMD EPYC, Intel Xeon).", "single points with a core hole in r²SCAN, then LAK, then HSE06, in VASP, 3 runs (173 atoms): 3,413 to 5,454 s each on 16 vCPUs (AMD EPYC, Intel Xeon).", "LAK ground state, with core levels and field gradients, in VASP (173 atoms): 892 s on 16 vCPUs (AMD EPYC).", "HSE06 ground state, with core levels and field gradients, in VASP (173 atoms): 2,943 s on 16 vCPUs (Intel Xeon)."]}